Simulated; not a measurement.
{"formula": "Cd3MnSe4", "space_group": "P-43m", "property": "magnetocrystalline anisotropy and orbital moments", "method": {"name": "r²SCAN with spin–orbit coupling, in the projected form, by second variation", "program": "dft", "known_error": "On insulators with first-row d³ or high-spin d⁵ ions in our tests, it missed the measured anisotropy by up to 0.35 meV per magnetic atom. On eight of those in the DFT code, second variation missed by up to 0.13 meV, which was half of that crystal's measured value, and gave the wrong sign for one with a tiny anisotropy. r²SCAN has no unique form for spins that can tilt. On 60 random magnets with small cells, in the DFT code but with older PAW data and coarser k-meshes, the spin–orbit part in its multicollinear form, which we trust less, differed from the projected form's by a median of 21%, and had the other sign for 6. In the projected form, second variation came within 10% of self-consistent runs for 56 of the 58 of those that had both."}, "notes": ["These values belong to the calculated collinear order, which may well not be the real one, and another order would have others.", "The anisotropy is for 0 K, and includes the dipolar energy. We haven't tested the orbital moments against measurements.", "The remaining notes are on the crystal's structure and ground state.", "Without a U, the gap in r²SCAN+rVV10 of a compound with moments on an open d shell can be several times too narrow.", "r²SCAN+rVV10 can choose the wrong magnetic order, or give one to a crystal that really has none."], "values": {"anisotropy_constant_MJ_per_m3": -0.02, "anisotropy_energy_meV_per_magnetic_atom": -0.028, "easy_plane_at_right_angles_to": "c", "direction_is_clear_of_the_known_error": false, "orbital_moments_μB": {"spins along c": {"Mn": 0.011}, "spins along a": {"Mn": 0.011}}}, "structure": {"cell": {"a": 6.036}, "sites": [["Cd", "3c", 0, 0.5, 0.5], ["Mn", "1a", 0, 0, 0], ["Se", "4e", 0.2424, 0.2424, 0.2424]], "relaxed_in": "r²SCAN+rVV10", "starting_structure": "a calculated one, made by putting other elements into a structure from the Materials Project or the Crystallography Open Database and relaxing it with the learned potential PET-OMat"}, "ground_state": {"method": "r²SCAN+rVV10", "program": "dft", "energy_above_hull_meV_per_atom": 12, "magnetic_order": "antiferromagnetic"}, "notes_on_the_results": {"notes": ["In the calculated order, spins are opposed in 1/3 of the Mn–Mn pairs at 6.04 Å and in 2/3 at 8.54 Å. The real crystal's pattern can be another.", "Spin–orbit coupling is added to the collinear state by second variation. In r²SCAN the spin moments within atomic spheres are Mn ±4.30 μB. Without spin–orbit coupling, and on a rough k-mesh, the gap is about 1.3 eV.", "The spins come out lying in the plane at right angles to c. Along c they cost 0.0276 meV per magnetic atom more, so K = −0.0201 MJ/m³, to within about 0.0001 from the k-points and their smearing. K is less than semilocal functionals usually miss by in an insulator, so which direction is easier isn't settled. The order has less symmetry than the crystal, and this is for the domain whose spins are reversed by the shortest step along c and kept by that along a.", "In meV per magnetic atom, the energy along a less that along c is made of +0.014 from spin–orbit coupling in second variation and −0.041 from the dipolar fields between the atoms (without a sample's shape). Half the change in each element's spin–orbit energy is Cd +0.007, Mn +0.001, Se +0.005. That splits what two elements cause together equally between them, and would add up to the first part if second order were exact.", "Orbital moments are means over a site's atoms, projected on orthogonalised (Löwdin) atomic orbitals, in second variation, and positive where parallel to the atom's spin.", "The dipolar part is summed over the spin density of the run without spin–orbit coupling. It leaves out each atom's field on itself, taking an atom to be all the points that lie nearest to it.", "In its projected form, r²SCAN sees the spin density only along the direction that is being tested, so a tilt of the spins away from that direction has no exchange field.", "The finest k-mesh has 256 points, with a smearing of 0.05 eV. The directions are compared by their free energies at that smearing. The PAW data and the cutoff, of 528 eV, are the defaults of the DFT code."]}, "run_times": {"this_property": ["r²SCAN single point (16 atoms, 32 k-points, spin-polarised): 40 s on 8 vCPUs (Intel Xeon).", "NumPy and SciPy, dipolar sum over the spin density: 13 s on 8 vCPUs (Intel Xeon).", "r²SCAN single point with force-theorem magnetic anisotropy, continued from the converged state, 2 runs (16 atoms, 32 k-points, spin-polarised): 2.6 min and 8.8 min (256-point k-mesh for the non-self-consistent bands) on 8 vCPUs (Intel Xeon).", "Together these used 98 vCPU-minutes."]}}